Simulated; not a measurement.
{"formula": "In6Bi", "space_group": "R-3", "property": "optical response and colour of a metal", "method": {"name": "r²SCAN", "program": "dft", "known_error": "In our tests on 21 metals, its reflectance near 633 nm missed the measured one by 4 percentage points in the median, but by 19 to 28 in copper, TiN and AuAl₂, and in an earlier test by 38 in VN."}, "notes": ["The spectrum is that of independent particles, without local fields or spin–orbit coupling. The free electrons' damping isn't calculated, but taken as 0.1 eV. The transitions between bands are smeared by 0.1 eV, and their lifetimes, which would smooth peaks and dips, are left out.", "A reflectance is a flat surface's at normal incidence, and the colour is that of its mirror reflection in daylight. They and ε are means over polarisations. The film is free-standing and has that mean ε, and the sunlight is AM1.5G. The sphere is far smaller than the wavelength, and a value for a range is a mean over photon energy.", "The lowest plasmon is taken as the first energy at which ε₁ rises through zero with an ε₂ under 2, or under 5 if that zero is sharp. The strongest peak of energy loss can lie far higher. Over 8 eV ε₁ often grazes zero, so the plasmon can be many eV wide, and another zero could have counted. Its energy hasn't been tested against measurement."], "caution": "The crystal's structure or ground state is in some doubt; see the notes after the results.", "structure": {"cell": {"a": 14.603, "c": 3.164}, "sites": [["In", "18f", 0.0564, 0.2489, 1.0423], ["Bi", "3a", 0, 0, 0]], "relaxed_in": "r²SCAN", "starting_structure": "a calculated one from the Alexandria database"}, "values": {"unscreened_plasma_energy_of_free_electrons_eV": 8.03, "least_unscreened_plasma_energy_over_polarisations_eV": 7.95, "polarisation_of_plasmon_and_onset": "none, as they are those of the mean ε", "lowest_plasmon_eV": 11.37, "interband_onset_eV": null, "reflectance_percent": {"450 nm": 85, "550 nm": 84, "633 nm": 85, "650 nm": 85}, "permittivity_at_633_nm": {"ε1": -35, "ε2": 21}, "interband_ε2": {"0.5 eV": 124, "0.75 eV": 73, "1 eV": 51, "1.25 eV": 52, "1.5 eV": 38, "2 eV": 19, "3 eV": 6.4, "5 eV": 1.6}, "plasmonic_quality_−ε1/ε2_at_633_nm": 1.7, "colour_CIELAB": {"L*": 94, "a*": 0, "b*": 0, "C*": 1}, "sunlight_absorbed_by_an_opaque_piece_percent": 14, "daylight_through_a_10_nm_film_percent": 14, "width_of_hyperbolic_range_eV": 0.0, "absorption_of_a_small_sphere_in_water_um2_per_um3": {"400 to 700 nm": 5.6, "700 to 1350 nm": 1.5}, "mean_interband_ε2_from_800_to_2500_nm": 62}, "ground_state": {"method": "r²SCAN", "program": "dft", "energy_above_hull_meV_per_atom": 52, "magnetic_order": "none"}, "notes_on_the_results": {"notes": ["The free electrons' plasma energy is 8.03 eV (8.0 across c and 8.2 along c). With the transitions between bands, the lowest plasmon lies at 11.37 eV, where the mean ε₁ rises through zero and ε₂, with the free electrons' part, is 0.22.", "The mean ε₂ of the transitions between bands is already over 1 at 0.3 eV, the lowest energy that is looked at, so no onset is given. A clear window, in which it stays under 1 just above the plasmon, is looked for only where the plasmon lies under 5 eV.", "The absorption of a small sphere of it in water has no strong, clear peak between 0.5 and 5 eV, but rises to 117 μm² per μm³ by 5 eV. The sphere's plasmon needs ε₁ near −3.5 and a small ε₂.", "The remaining notes are on the crystal's structure and ground state.", "The crystal's relaxation moved far from the starting structure."]}, "run_times": {"this_property": ["r²SCAN single point with independent-particle optics (7 atoms, 350 k-points, 175-point k-mesh for the optics, 103 bands, k·p interpolation between the k-points): 87 s on 4 vCPUs (AMD EPYC)."]}}